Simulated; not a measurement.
{"formula": "Ca5SiO4(PO4)2", "space_group": "P2_12_12_1", "property": "orbital make-up of the electronic states", "method": {"name": "r²SCAN, with Löwdin's projections of the states", "program": "our DFT code", "known_error": "In our tests on 61 crystals, our DFT code and VASP agreed within 0.05 eV on a centre and 1 point on a share nine times in ten, but another choice of orbitals often changes a share by 10 to 60% of itself, and typically moves a centre by 0.1 eV, or by 0.3 for an early metal's d and 0.7 for a metal's p."}, "notes": ["Our DFT code projects the states on free atoms' orbitals, made orthogonal by Löwdin's method, and our own script averages over energy, so counts and shares are approximate.", "A shell's centre is the mean energy of the middle 80% of its filled states, over all its element's atoms, and its marks are the means around their 10% and 90% points. Its count includes its share of the bonds, so a formally empty shell has one too.", "What a shell has below the lowest energy that is counted, as in the 2s bands of N, O and F, is left out, so its count can be short.", "Energies are from the valence-band top, and states are counted down to −12 eV. A shell may have gaps between its marks, so its centre is a mean and needn't be a level. Weight in a distant band can pull a mark far out, and the centre too.", "The shares of the highest filled and the lowest empty state are means over any states that are degenerate with them. Those within 0.3 eV can differ, since a flatter band nearby can outweigh that state.", "The empty d shell of Ca is projected on for the shares, and not for the counts.", "The d shell of Ca is wide enough to take in part of the neighbours' states, so its weight in the filled states can be too high.", "The remaining notes are on the crystal's structure and ground state.", "The gap in r²SCAN is typically 20 to 30% too narrow, by our tests."], "caution": "Some of these results are doubtful; see the notes after them.", "values": {"filled_shells": {"Si 3p": {"electrons_per_atom": 0.9, "centre_eV": -3.14, "lower_mark_eV": -3.5, "upper_mark_eV": -1.9}, "P 3p": {"electrons_per_atom": 1.0, "centre_eV": -5.05, "lower_mark_eV": -5.4, "upper_mark_eV": -3.6}, "O 2p": {"electrons_per_atom": 5.2, "centre_eV": -2.32, "lower_mark_eV": -5.3, "upper_mark_eV": -0.5}}, "shares_within_0.3_eV_of_the_valence_band_top_percent": {"O 2p": 94, "Ca 3d": 4, "the rest": 2}, "shares_within_0.3_eV_of_the_conduction_band_bottom_percent": {"Ca 3d": 17, "O 2p": 3, "P 3p": 1, "the rest": 80}, "shares_of_the_highest_filled_state_percent": {"O 2p": 95, "Ca 3d": 4, "the rest": 1}, "shares_of_the_lowest_empty_state_percent": {"Ca 3d": 14, "O 2p": 1, "the rest": 84}}, "structure": {"cell": {"a": 6.734, "b": 10.074, "c": 15.39}, "sites": [["Ca", "4a", 0.0766, 0.1615, 0.3579], ["Ca", "4a", 0.0861, 0.1675, 0.6456], ["Ca", "4a", 0.1164, 0.5686, 0.3394], ["Ca", "4a", 0.1191, 0.5604, 0.6551], ["Ca", "4a", 0.2083, 0.1869, 0.9977], ["Si", "4a", 0.1008, 0.868, 0.3229], ["P", "4a", 0.1023, 0.8688, 0.678], ["P", "4a", 0.2197, 0.5784, 0.9966], ["O", "4a", 0.0083, 0.0807, 0.5034], ["O", "4a", 0.024, 0.7723, 0.4022], ["O", "4a", 0.0292, 0.7796, 0.6028], ["O", "4a", 0.0581, 0.4697, 0.7942], ["O", "4a", 0.0667, 0.476, 0.2057], ["O", "4a", 0.1567, 0.7764, 0.7542], ["O", "4a", 0.1583, 0.7695, 0.2423], ["O", "4a", 0.1902, 0.5634, 0.4986], ["O", "4a", 0.2089, 0.3517, 0.5803], ["O", "4a", 0.2088, 0.3549, 0.4121], ["O", "4a", 0.2157, 0.0447, 0.8636], ["O", "4a", 0.2243, 0.047, 0.1425]], "relaxed_in": "r²SCAN", "starting_structure": "a calculated one from the Materials Project"}, "ground_state": {"method": "r²SCAN", "program": "our DFT code", "energy_above_hull_meV_per_atom": 0, "magnetic_order": "none"}, "notes_on_the_results": {"notes": ["The rest of the states lies in shells that aren't named, such as most elements' outer s, or in no orbital, as between the atoms. At the conduction-band bottom it is so large that the named shells are a poor description. Most metals' empty p shells aren't projected on, so their neighbours' counts and shares take in part of that weight."]}, "run_times": {"this_property": ["Our DFT code, r²SCAN single point with density of states, 2 runs (80 atoms, 36 k-points, 216-point k-mesh for the density of states): 11 to 18 min each on 16 vCPUs.", "Of these, the runs added for the analysis of the shells (methods run: r²SCAN) used 2.9 vCPU-hours.", "Of these, the runs added for the analysis of the band edges (methods run: r²SCAN) used 4.8 vCPU-hours.", "A calculation may also rest on runs that weren't added for it."]}}